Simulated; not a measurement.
{"formula": "Dy2Ni2Al", "space_group": "Immm", "property": "surface energy and work function", "of": {"face": "(0 0 1)", "termination": "Dy, with Ni2Al at 1.67 Å beneath it as cut"}, "method": {"name": "r²SCAN on a slab", "program": "our DFT code", "known_error": "In our r²SCAN tests, work functions were 0.2 eV too low on average and up to 0.7 (37 faces of 16 crystals), and five elements' mean surface energies within 21% of measurement; compounds' are untested."}, "notes": ["The slab has no spin, so any moment that Ni would take up at the face is left out.", "The surface stress is rough: in our test on one face of a metal, it went from 0.8 to 1.9 N/m with the mesh and the thickness.", "The cut breaks 18.0 Dy–Al (3.22 Å), 18.0 Dy–Dy (3.48 Å) and 18.0 Dy–Ni (2.84 Å) bonds per nm², for the two new faces together.", "The slab is bare and stoichiometric. A learned potential (PET-OMat) chose its cut and starting positions, from which r²SCAN relaxed it. A reconstruction may have been missed, and no other thickness was tried.", "The remaining notes are on the crystal's structure and ground state.", "Dy is calculated as trivalent, with its 4f electrons held in the core, so their moment and levels are left out. Its PAW file is pslibrary's, regenerated with an added f projector that was set by agreement with VASP."], "caution": "The crystal's structure or ground state is in some doubt; see the notes after the results.", "structure": {"cell": {"a": 4.159, "b": 5.353, "c": 8.261}, "sites": [["Dy", "4i", 0, 0, 0.2978], ["Ni", "4g", 0, 0.2658, 0], ["Al", "2b", 0, 0.5, 0.5]], "relaxed_in": "r²SCAN", "starting_structure": "a calculated one from the Materials Project", "slab": {"atoms": 20, "thickness_A": 16.5, "surface_cell": {"a": 4.16, "b": 5.35, "gamma": 90.0}}}, "values": {"surface_energy_J_per_m2": 1.28, "work_function_eV": 2.39, "tensile_surface_stress_averaged_over_directions_N_per_m": 3.0, "outer_atoms_move_out_from_slab_middle_A": {"Dy": -0.17}}, "ground_state": {"method": "r²SCAN", "program": "our DFT code", "energy_above_hull_meV_per_atom": 0, "magnetic_order_without_4f_moments": "none"}, "notes_on_the_results": {"notes": ["The remaining notes are on the crystal's structure and ground state.", "Learned potentials relaxed some other structures of this formula and put them higher, and DFT didn't calculate them, so one may still be lower."]}, "run_times": {"this_property": ["The learned potential PET-OMat, first guess at the structure, which DFT may not use (5 atoms): 7 s on 4 vCPUs (Intel Xeon).", "The learned potential PET-OMat, screening and relaxations of candidate slabs, 3 runs (at most 112 atoms): from 26 s (1 face) to 1.9 min (12 faces) on 16 vCPUs, summing to 2.8 min.", "Our DFT code, r²SCAN relaxation in a fixed cell, 5 runs (cell with vacuum): from 20 s (20 atoms, 81 k-points, 4 steps) to 67 s (40 atoms, 28 k-points, 5 steps) on 16 vCPUs (AMD EPYC), summing to 2.8 min.", "Our DFT code, r²SCAN single point, 6 runs: from 21 s (10 atoms, 1,188 k-points) to 49 s (40 atoms, 66 k-points, cell with vacuum) on 16 vCPUs (AMD EPYC), summing to 3.2 min.", "Our DFT code, r²SCAN single point, 3 runs (5 atoms): from 45 s (2,178 k-points) to 91 s (2,535 k-points) on 4 vCPUs (Intel Xeon), summing to 3.7 min.", "Together these used 2.6 vCPU-hours.", "These runs were for 5 cuts of its faces together."]}}